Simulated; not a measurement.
{"formula": "La3Pt6Ga2", "space_group": "Im-3m", "property": "electric field gradients and quadrupole couplings", "method": {"name": "r²SCAN", "program": "dft", "known_error": "These runs use the DFT code's usual PAW data, as the ground state did."}, "notes": ["The gradients are for atoms at rest. Vzz is the tensor's principal value of largest size. A coupling is the size of eQVzz/h, for the isotope's tabulated quadrupole moment Q (Stone, IAEA, INDC(NDS)-0833, 2021).", "Spin–orbit coupling is left out, which can move the gradients at and beside Pt. In our tests it moved some heavy elements' by next to nothing, and Bi's in Bi₂Se₃ by over half.", "We haven't compared a gradient at Pt with measurement, so the known error doesn't cover it.", "The gradients are those of the magnetic state, whose order, uneven filling of the orbitals or slight distortion can give a site a gradient or an asymmetry that the structure's symmetry forbids. Where it makes a site's atoms differ, the largest is given. An NQR line leaves out the hyperfine field of that order, which would split it."], "caution": "Some of these results are doubtful; see the notes after them.", "structure": {"cell": {"a": 9.694}, "sites": [["La", "12e", 0.2987, 0, 0], ["Pt", "24h", 0, 0.3207, 0.3207], ["Ga", "8c", 0.25, 0.25, 0.25]], "relaxed_in": "r²SCAN", "starting_structure": "a guess, made by putting other elements into a known structure and scaling its cell"}, "values": {"sites": {"La": {"Vzz_1e21_V_per_m2": 17.2, "asymmetry": 0.0, "isotope": "139La", "quadrupole_coupling_size_MHz": 85.5, "highest_NQR_line_MHz": 18.3}, "Pt": {"Vzz_1e21_V_per_m2": 31.2, "asymmetry": 0.21, "Vzz_axis": "along ⟨110⟩"}, "Ga": {"Vzz_1e21_V_per_m2": 8.09, "asymmetry": 0.0, "isotope": "69Ga", "quadrupole_coupling_size_MHz": 33.5, "highest_NQR_line_MHz": 16.7}}}, "ground_state": {"method": "r²SCAN", "program": "dft", "energy_above_hull_meV_per_atom": 88, "magnetic_order": "ferromagnetic"}, "notes_on_the_results": {"notes": ["By Löwdin's projections in the DFT code, Pt's d orbitals hold 8.98 electrons, and dxy + dx²−y² − (dxz + dyz)/2 − dz² is −0.12, with z along the axis of Vzz. These counts move charge from anions to cations, so they compare only between sites with like neighbours, and to about 0.03 electron. A positive imbalance makes Vzz more positive, but uneven p orbitals, which aren't counted, often outweigh it.", "The gradient at Pt is what is left of large parts that cancel.", "At La and Ga, a coarser mesh of k-points may change the gradient by up to a quarter, or by 0.04 × 10²¹ V/m² where it is small.", "The remaining notes are on the crystal's structure and ground state.", "DFT often gives a metal weak moments that the real one lacks, so this one's may not be real."]}, "run_times": {"this_property": ["r²SCAN single point with electric field gradients (22 atoms, 8×8×8 k-mesh, spin-polarised): 4.8 min on 4 vCPUs (Intel Xeon).", "r²SCAN single point with electric field gradients on a coarser k-mesh as a check (22 atoms, 6×6×6 k-mesh, spin-polarised): 5.7 min on 4 vCPUs (Intel Xeon).", "r²SCAN single point (22 atoms, 6×6×6 k-mesh, spin-polarised): 1.7 min on 16 vCPUs (Intel Xeon).", "Together these used 69 vCPU-minutes."]}}